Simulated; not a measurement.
{"material": "amorphous Ge₃₁Sb₂₃Te₂₄Se₂₂", "family": "selector and phase-change alloys", "design": {"base": "Ge", "second": "Sb", "second_percent": 23, "third": "Te", "third_percent": 24, "fourth": "Se", "fourth_percent": 22}, "nominal_atomic_percent": {"Ge": 31.0, "Sb": 23.0, "Se": 22.0, "Te": 24.0}, "method": "One cell of this glass, which learned potentials quenched from the melt and DFT then relaxed. One cell's values scatter about the glass's. The melts were cooled under a load, which was chosen to bring six trial glasses near their measured densities. So fast a quench leaves more disorder than a real glass has, and the composition may really crystallise or unmix. VASP then calculated the cells in r²SCAN+rVV10 at one k-point, without spin. A cell counts as relaxed if no force is over 0.15 eV/Å. A learned potential proposes how the ions follow a strain or a field, and directions in which it slides are pinned. That can leave one cell's modulus a fifth too high. The moduli are Voigt's averages, an upper bound. Neighbours are counted within 0.4 Å of the sum of their covalent radii but not across four-membered rings, and their means are over the atoms. The mean bond length averages each kind of bond's median. The formation energy is from the elements' crystals and molecules, whose runs had their own cutoff and k-meshes, with no correction. The electrons' responses are plain r²SCAN's. The spectrum is of independent electrons on a finer mesh, with the empty bands raised by HSE06's shift. Tauc's line is fitted where α is 100,000 to 400,000 per cm. The index is at 1550 nm, from that spectrum alone. The index leaves out the defects' absorption, below the Tauc gap or under 0.25 eV in r²SCAN. A nearly gapless cell's index can be a fifth from the others'.", "check_against_measurements": {"summary": "Against measurements on chalcogenide films and glasses, this method's mean error, and its root-mean-square error in a change, were: density 3% low and 4% (32 cases, and 1 with no value); Young's modulus 14% low and 20% (32 cases); index 7% high and 11% (18 cases); dielectric constant κ 4% high and 24% (8 cases, and 2 with no value); Tauc gap 22% low and 29% (27 cases). Over amorphous materials of all sorts, they were 1% high and 2% for 50 bond lengths, and 1% high and 13% for 53 coordination numbers. Between like materials the Tauc gap did no better than predicting no change. There were too few cases to judge dielectric constant κ. No formation energy or thermal conductivity was compared.", "properties": {"density": {"bar": "met", "least_change_taken_as_resolved": "10%"}, "Young's modulus": {"bar": "missed, with an error in a change of 20%, against a bar of 13% and 44% for predicting no change", "least_change_taken_as_resolved": "22%"}, "refractive index": {"bar": "missed, with an error in a change of 11%, against a bar of 3.5% and 22% for predicting no change", "least_change_taken_as_resolved": "13%"}, "mean bond length": {"bar": "missed, with an error in a change of 2.7% among films, against a bar of 2% and 22% for predicting no change", "least_change_taken_as_resolved": "4%"}, "mean coordination number": {"bar": "missed, with an error in a change of 13% (15% among films), against a bar of 10% and 69% for predicting no change", "least_change_taken_as_resolved": "17%"}}, "failed": {"Tauc gap, between like materials": "an error in a change of 29%, against a bar of 9% and 24% for predicting no change"}}, "doubts": ["Its gap in r²SCAN is under 0.25 eV on the spectrum's finer mesh, and defect levels often inflate such a cell's ε∞, which here is 15.5."], "atoms_in_the_cell": {"Ge": 30, "Sb": 22, "Se": 21, "Te": 23}, "density_g_per_cm3": 5.388, "youngs_modulus_gpa": 27.127, "mean_coordination": 2.833, "mean_bond_length_angstrom": 2.642, "formation_energy_ev_per_atom": -0.022, "static_dielectric_constant": 25.294, "refractive_index": 4.345, "tauc_gap_ev": 0.646, "bulk_modulus_gpa": 20.499, "shear_modulus_gpa": 10.601, "electronic_dielectric_constant": 15.539, "hse06_gap_between_levels_at_gamma_ev": 0.572, "failures": [], "structure_from_the_learned_potential": {"cubic_cell_side_angstrom": 14.255, "positions_angstrom": {"Ge": [[8.659, 0.905, 11.01], [1.466, 5.353, 5.478], [2.299, 4.435, 12.48], [12.334, 13.615, 2.118], [12.924, 8.783, 8.952], [8.084, 6.758, 8.354], [0.39, 4.5, 9.149], [13.859, 6.875, 12.644], [5.091, 1.232, 12.729], [3.164, 1.261, 9.454], [2.2, 2.435, 1.73], [4.722, 8.284, 4.577], [8.395, 8.812, 4.979], [13.672, 3.919, 5.675], [8.845, 6.786, 1.23], [11.414, 11.809, 0.734], [10.817, 12.396, 12.717], [2.594, 8.275, 3.387], [14.147, 11.241, 7.19], [10.339, 8.957, 6.677], [10.054, 0.403, 12.908], [5.263, 11.833, 4.817], [4.03, 13.928, 5.588], [5.328, 8.087, 10.97], [1.485, 13.906, 5.828], [6.019, 4.044, 1.628], [3.564, 6.796, 12.299], [5.093, 10.902, 2.493], [7.789, 6.142, 4.89], [0.349, 13.933, 1.185]], "Sb": [[8.936, 12.972, 3.324], [3.854, 11.3, 13.099], [8.824, 10.799, 12.249], [10.615, 8.657, 11.562], [0.497, 7.86, 5.019], [2.701, 5.117, 7.858], [9.166, 3.011, 9.383], [2.273, 6.396, 1.589], [6.596, 5.174, 11.816], [11.841, 7.854, 14.123], [5.106, 2.062, 4.999], [11.773, 0.61, 5.828], [3.166, 4.403, 3.472], [11.638, 12.381, 4.346], [7.099, 0.991, 6.814], [0.622, 12.226, 13.415], [7.883, 11.802, 9.688], [12.942, 13.071, 11.353], [11.592, 5.215, 4.521], [9.134, 10.655, 1.553], [11.253, 1.786, 1.752], [6.542, 3.34, 8.338]], "Se": [[6.324, 8.855, 2.86], [5.68, 7.14, 8.842], [9.056, 0.714, 0.787], [8.924, 5.413, 10.512], [13.083, 3.214, 7.881], [10.242, 1.919, 4.167], [9.13, 9.023, 8.799], [2.852, 2.607, 7.315], [5.347, 6.131, 5.36], [2.79, 10.345, 2.136], [0.251, 4.865, 13.714], [3.634, 3.123, 14.06], [6.761, 13.729, 11.265], [10.712, 5.527, 0.241], [11.756, 10.889, 7.514], [12.859, 9.951, 11.154], [8.212, 4.917, 2.782], [0.97, 9.431, 8.238], [4.859, 2.667, 10.675], [4.598, 10.011, 6.237], [0.164, 1.986, 0.537]], "Te": [[0.706, 11.608, 4.758], [10.295, 8.541, 3.082], [6.186, 1.434, 2.517], [7.79, 11.751, 5.583], [12.255, 1.555, 12.282], [8.528, 4.007, 6.304], [2.763, 14.165, 2.263], [1.6, 8.478, 12.192], [9.969, 13.763, 9.178], [7.603, 3.44, 13.703], [1.078, 2.666, 10.898], [6.063, 12.165, 0.453], [0.365, 13.614, 8.219], [11.808, 6.759, 6.953], [7.362, 7.829, 12.618], [13.474, 6.528, 2.848], [4.739, 6.985, 0.357], [4.869, 10.603, 10.52], [14.151, 1.547, 4.486], [13.53, 10.315, 0.875], [12.88, 6.084, 10.347], [2.964, 13.769, 12.018], [5.017, 13.631, 8.025]]}}, "structure_relaxed_by_dft": {"cubic_cell_side_angstrom": 14.281, "positions_angstrom": {"Ge": [[8.761, 0.773, 11.048], [1.334, 5.59, 5.567], [2.24, 4.467, 12.684], [12.397, 13.523, 2.196], [12.985, 8.957, 8.942], [8.505, 6.844, 8.99], [0.23, 4.623, 9.247], [13.654, 6.78, 12.649], [5.316, 0.938, 12.671], [3.289, 1.504, 9.389], [1.902, 2.493, 1.792], [4.512, 8.371, 4.586], [7.991, 8.843, 4.877], [13.616, 4.078, 5.736], [8.543, 5.923, 0.98], [11.436, 11.767, 0.742], [10.843, 12.437, 12.774], [2.414, 8.376, 3.357], [0.267, 11.394, 7.333], [10.761, 9.631, 6.157], [10.299, 0.524, 12.949], [5.117, 11.943, 4.703], [4.116, 14.114, 5.553], [5.365, 8.043, 10.914], [1.628, 14.153, 5.858], [5.69, 3.842, 1.758], [3.512, 6.698, 12.29], [4.975, 10.958, 2.411], [7.466, 6.265, 4.726], [0.366, 13.776, 1.155]], "Sb": [[9.125, 12.982, 3.269], [3.73, 11.233, 12.959], [8.838, 10.825, 12.148], [10.533, 8.581, 11.533], [0.269, 8.03, 4.986], [2.498, 5.42, 7.993], [9.256, 2.886, 9.505], [2.215, 6.417, 1.616], [6.393, 5.101, 11.853], [11.592, 7.691, 14.199], [5.482, 2.014, 4.906], [11.922, 0.427, 5.978], [2.983, 4.49, 3.609], [11.743, 12.248, 4.41], [7.381, 0.845, 6.803], [0.585, 12.109, 13.356], [8.178, 11.595, 9.376], [12.925, 12.944, 11.222], [11.461, 5.303, 4.544], [9.143, 10.621, 1.555], [11.696, 1.859, 2.267], [6.723, 3.282, 8.273]], "Se": [[6.226, 8.848, 2.905], [5.975, 6.946, 8.906], [9.551, 1.359, 0.779], [8.912, 4.958, 11.043], [13.071, 3.267, 7.901], [10.212, 1.736, 4.567], [9.29, 9.469, 8.219], [3.087, 2.998, 7.346], [5.057, 6.174, 5.379], [2.698, 10.354, 1.963], [0.131, 4.831, 13.8], [3.453, 3.007, 14.163], [6.855, 13.667, 11.318], [10.773, 5.219, 0.229], [12.199, 11.135, 7.744], [12.834, 9.875, 11.262], [7.957, 4.487, 3.088], [1.144, 9.478, 8.366], [5.126, 2.591, 10.753], [4.602, 10.11, 6.239], [14.249, 1.773, 0.427]], "Te": [[0.896, 11.845, 4.833], [9.967, 8.368, 3.053], [6.079, 1.165, 2.339], [7.671, 11.893, 5.42], [12.426, 1.508, 11.856], [8.614, 4.984, 6.771], [2.762, 14.244, 2.186], [1.448, 8.271, 12.043], [10.187, 13.647, 9.24], [7.416, 3.607, 13.966], [1.246, 2.809, 10.888], [5.992, 12.057, 0.308], [1.002, 13.71, 8.382], [11.787, 7.079, 6.781], [7.316, 7.771, 12.663], [13.397, 6.532, 2.838], [4.689, 6.985, 0.344], [4.85, 10.528, 10.396], [14.211, 1.682, 4.541], [13.539, 10.232, 0.775], [12.555, 5.913, 10.418], [3.068, 13.778, 11.921], [5.116, 13.829, 7.991]]}}, "run_times": ["melt and quench on a learned NEP in LAMMPS, and an anneal on PET-MAD-S 1.6, 6 runs (96 to 104 atoms): 795 to 1,562 s each on 4 vCPUs (AMD EPYC, Intel Xeon).", "r²SCAN+rVV10 relaxation in VASP, 6 runs (96 to 104 atoms): 963 to 1,414 s each on 16 vCPUs (AMD EPYC, Intel Xeon).", "r²SCAN response to a field in VASP, 2 runs (96 to 104 atoms): 1,403 to 2,972 s each on 16 vCPUs (AMD EPYC, Intel Xeon).", "r²SCAN+rVV10 force constants in VASP, 2 runs (96 to 104 atoms): 518 to 734 s each on 16 vCPUs (AMD EPYC, Intel Xeon).", "r²SCAN+rVV10 elastic constants in VASP, 6 runs (96 to 104 atoms): 701 to 1,846 s each on 16 vCPUs (AMD EPYC, Intel Xeon).", "HSE06 levels in VASP, 4 runs (96 to 104 atoms): 157 to 261 s each on 16 vCPUs (AMD EPYC).", "r²SCAN optical spectrum in VASP, 4 runs (96 to 104 atoms): 487 to 927 s each on 16 vCPUs (AMD EPYC).", "r²SCAN response to a field in VASP, with no result, 2 runs: 70 to 6,429 s each on 16 vCPUs (AMD EPYC, Intel Xeon)."]}